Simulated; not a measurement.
{"material": "amorphous SiO₂/largely crystalline HfO₂ with an oxide layer of 75% Sn and 25% Na", "family": "dipole layers between amorphous silica and largely crystalline hafnia", "design": {"dopant": "Na", "codopant": "Sn", "share": 75}, "added_cations_1e14_per_cm2": {"Na": 1.81, "Sn": 5.44}, "method": "Learned potentials made this structure. NEP89 quenched the two films, and PET-MAD relaxed them, and then, with every mass set to 25 u, melted the middle of the stack at 5000 K, held it at 3200 K for 4.5 ps, cooled it to 1400 K in 9 ps and then to 100 K, and relaxed it. r²SCAN at 500 eV (PAW, Γ point, dipole correction) then relaxed it for up to 12 steps, towards 0.12 eV/Å. Atoms tagged 0 stayed where the potentials put them, and those tagged 2 moved as one body. The undoped stacks' and crystalline oxides' values were calculated beforehand in the DFT code, with the same PAW files. A threshold shift is the vacuum step of a blank, which is the same stack with a layer of HfO₂, less this stack's.", "check_against_measurements": "This method missed its check: for six elements, differences between mean shifts were 0.32 V off, where 0.25 was allowed and predicting no change gives 0.44. That supports a large change's direction, and not its size. The other quantities are unchecked. No measured shift was compared for Na. No measured shift was compared for Sn.", "limits": "There is no silicon channel, gate metal or fixed charge, and the layer was put at the interface by hand. The potentials have no explicit long-range electrostatics. PET-MAD's energies favour large dipoles more than r²SCAN's do, so it probably exaggerates differences between layers. The slab's free faces can set its gap. The melt's height is fixed by an assumed volume for each oxide, which the added thickness mostly repeats.", "note": "This is one small glass. Its step scatters from glass to glass by 0.6 to 1.2 V, depending on the layer, so only the mean of many is a prediction. A state's shares are as the DFT code divides it among the atoms, and another division would give other shares.", "zero_of_the_shifts": "The blank only adds HfO₂ to HfO₂, which should shift nothing, yet its vacuum step lies 0.26 ± 0.05 V from that of the stack with no layer, for an unknown cause. So the zero of these shifts is unsure by about that much, and those from the blank were mostly more negative than the measured ones.", "threshold_shift_of_all_cells_V": {"mean": -0.454, "standard_error": 0.077, "cells": 123, "mean_from_the_stack_with_no_layer": -0.196}, "r2SCAN": {"vacuum_step_hafnia_less_silica_eV": -1.064, "slab_gap_eV": 3.022, "highest_filled_state_shares": {"Si": 0.0, "O": 0.95, "Hf": 0.05, "Sn": 0.0, "Na": 0.0}, "lowest_empty_state_shares": {"Si": 0.02, "O": 0.58, "Hf": 0.06, "Sn": 0.33, "Na": 0.01}, "threshold_shift_V": 0.443, "largest_force_left_eV_per_angstrom": 0.051, "dopants": {"Na": {"effective_coordination_number": 4.59, "oxygen_bond_angstrom": 2.43, "share_of_its_oxygens_on_Si": 0.4, "share_of_its_oxygens_on_Hf": 0.5}, "Sn": {"effective_coordination_number": 4.79, "oxygen_bond_angstrom": 2.016, "share_of_its_oxygens_on_Si": 0.39, "share_of_its_oxygens_on_Hf": 0.57}}, "Si_O_Si_bridges": 42, "oxygens_on_one_Si": 12, "O_O_bonds": 0}, "structure_from_the_learned_potentials": {"cell_angstrom": [10.5, 10.5, 29.0], "elements": "Si O O Si Si O O O O Si O O O Si O Si O Si O O O O Si O Si Si Si Si O O Si O O O Si Si Si Si O O O O Si O O O Si O O O O O O O O Si O O O O O O O O O Si O Si O Si O Si O O O Hf O O Hf O Hf Hf Hf O O Hf Hf O Hf O O O Hf O Hf O O O O O Hf Hf O O Hf O Hf O O O O O O Hf Hf O O Hf O O O O O Hf O Hf O O O Hf O Hf O O O Hf Hf O O Hf O O O O O Sn O Sn O O O O Na Sn Na Sn O Sn O O O O Sn O O", "tags": "011110101110101011011100011100110011010010000101001111111101111000100001212211212121211222211211112122212211112111122122121122222212211212112121111111111111111111111", "positions_angstrom": [[6.169, 8.598, 8.388], [0.152, 10.21, 11.648], [9.914, 3.13, 9.748], [9.22, 9.978, 10.876], [7.779, 3.279, 12.627], [3.147, 6.063, 6.629], [0.87, 7.649, 11.921], [7.966, 6.501, 5.886], [4.658, 8.116, 9.214], [7.032, 5.989, 11.428], [6.656, 2.366, 11.895], [3.481, 0.656, 8.049], [7.495, 3.541, 14.164], [1.668, 5.991, 7.319], [5.363, 0.22, 12.643], [1.436, 3.488, 6.02], [2.14, 8.971, 10.02], [1.399, 9.11, 11.479], [7.749, 8.847, 8.58], [0.557, 3.012, 17.914], [5.299, 1.013, 10.061], [1.635, 5.809, 13.61], [9.06, 3.06, 6.366], [9.16, 4.525, 7.01], [2.323, 1.757, 8.237], [10.376, 3.476, 11.284], [8.189, 6.998, 14.109], [0.462, 6.266, 12.638], [2.502, 4.258, 5.007], [5.231, 5.897, 5.229], [8.658, 7.719, 9.316], [7.83, 4.665, 11.763], [0.892, 1.212, 8.758], [1.892, 6.64, 8.799], [3.089, 7.687, 9.63], [4.777, 9.99, 16.637], [6.396, 6.218, 6.373], [5.348, 1.454, 11.612], [6.425, 4.864, 7.31], [9.197, 1.808, 7.399], [0.084, 5.066, 11.569], [5.918, 7.503, 7.229], [6.14, 3.351, 6.733], [2.119, 2.193, 6.684], [5.834, 2.175, 7.803], [2.895, 2.734, 9.369], [3.899, 4.96, 5.656], [7.724, 6.877, 10.3], [10.445, 3.09, 5.425], [4.702, 3.563, 5.984], [9.49, 7.938, 16.154], [3.919, 2.23, 11.846], [9.601, 6.638, 13.46], [1.322, 2.719, 11.565], [3.373, 7.019, 11.093], [2.814, 3.009, 10.961], [3.096, 4.569, 10.972], [9.009, 0.682, 9.804], [7.493, 2.953, 5.851], [4.445, 5.348, 13.064], [7.075, 6.933, 12.8], [9.708, 8.619, 10.089], [9.33, 2.753, 12.333], [9.209, 6.753, 8.217], [0.376, 6.528, 6.399], [5.028, 0.92, 8.467], [7.903, 9.702, 11.765], [9.854, 1.72, 8.882], [5.696, 10.062, 7.967], [9.309, 6.097, 6.769], [1.32, 4.409, 7.38], [4.111, 5.661, 11.533], [7.345, 10.2, 22.175], [10.35, 0.736, 19.193], [2.092, 2.464, 23.941], [5.596, 3.836, 22.466], [6.214, 9.957, 15.954], [7.864, 6.02, 15.342], [3.847, 6.419, 23.568], [3.314, 3.201, 17.956], [2.095, 3.834, 22.468], [7.186, 7.831, 19.599], [9.095, 9.086, 22.468], [2.602, 1.092, 19.737], [5.598, 5.274, 23.992], [7.116, 0.565, 19.997], [0.323, 9.16, 19.592], [7.344, 7.674, 21.984], [0.347, 6.421, 23.568], [0.342, 7.673, 21.984], [9.095, 7.715, 23.941], [5.724, 9.254, 20.358], [0.353, 2.587, 19.913], [5.597, 0.024, 23.991], [4.899, 6.541, 17.617], [10.378, 7.618, 18.502], [8.211, 6.039, 19.302], [9.235, 3.635, 20.295], [2.092, 7.714, 23.943], [7.222, 7.527, 17.487], [2.094, 9.085, 22.47], [7.347, 6.42, 23.567], [3.84, 7.673, 21.985], [7.798, 8.586, 14.43], [0.345, 1.171, 23.566], [0.345, 10.198, 22.178], [6.612, 4.294, 15.849], [3.78, 10.4, 15.408], [1.727, 1.566, 15.802], [5.487, 6.823, 19.483], [0.341, 2.422, 21.982], [0.452, 5.819, 16.75], [2.242, 8.968, 20.275], [0.964, 7.962, 16.521], [7.314, 4.105, 19.197], [9.095, 0.024, 23.992], [3.839, 2.422, 21.982], [8.004, 9.355, 16.559], [0.347, 4.95, 22.178], [2.096, 0.023, 23.992], [2.067, 3.714, 20.319], [5.593, 2.465, 23.937], [3.02, 6.01, 18.061], [3.87, 10.066, 19.499], [2.098, 5.272, 23.993], [3.846, 1.171, 23.566], [9.092, 2.465, 23.937], [3.846, 4.949, 22.178], [5.593, 7.715, 23.94], [9.096, 3.836, 22.466], [4.422, 8.756, 17.675], [7.346, 1.172, 23.564], [3.845, 10.198, 22.178], [8.918, 9.132, 20.401], [5.328, 2.762, 15.657], [5.595, 9.086, 22.467], [3.877, 2.687, 19.84], [7.341, 2.425, 21.981], [5.555, 3.811, 20.332], [8.934, 6.237, 17.34], [9.096, 5.274, 23.992], [5.185, 1.094, 20.056], [7.346, 4.951, 22.176], [1.262, 9.638, 17.715], [2.872, 7.369, 15.602], [3.024, 8.989, 14.218], [2.463, 9.772, 12.505], [3.362, 5.673, 14.626], [5.122, 5.754, 15.679], [8.225, 4.322, 17.247], [7.431, 9.793, 18.496], [5.579, 5.655, 10.846], [3.302, 6.367, 20.301], [3.589, 2.16, 16.214], [0.818, 0.952, 13.524], [1.838, 4.53, 17.381], [9.283, 0.355, 16.39], [0.45, 0.966, 17.181], [5.88, 4.749, 17.833], [7.472, 2.131, 18.957], [4.347, 0.716, 17.643], [1.163, 9.161, 14.939], [6.413, 9.131, 13.041], [2.673, 4.069, 15.593], [4.787, 8.201, 13.697]]}, "structure_after_r2SCAN": {"cell_angstrom": [10.5, 10.5, 29.0], "elements": "Si O O Si Si O O O O Si O O O Si O Si O Si O O O O Si O Si Si Si Si O O Si O O O Si Si Si Si O O O O Si O O O Si O O O O O O O O Si O O O O O O O O O Si O Si O Si O Si O O O Hf O O Hf O Hf Hf Hf O O Hf Hf O Hf O O O Hf O Hf O O O O O Hf Hf O O Hf O Hf O O O O O O Hf Hf O O Hf O O O O O Hf O Hf O O O Hf O Hf O O O Hf Hf O O Hf O O O O O Sn O Sn O O O O Na Sn Na Sn O Sn O O O O Sn O O", "tags": "011110101110101011011100011100110011010010000101001111111101111000100001212211212121211222211211112122212211112111122122121122222212211212112121111111111111111111111", "positions_angstrom": [[6.169, 8.598, 8.388], [0.201, 10.227, 11.628], [9.944, 3.138, 9.732], [9.269, 9.989, 10.863], [7.846, 3.293, 12.594], [3.147, 6.063, 6.629], [0.907, 7.675, 11.891], [7.966, 6.501, 5.886], [4.671, 8.118, 9.212], [7.093, 6.011, 11.432], [6.712, 2.373, 11.886], [3.481, 0.656, 8.049], [7.608, 3.58, 14.134], [1.668, 5.991, 7.319], [5.443, 0.233, 12.64], [1.436, 3.488, 6.02], [2.171, 8.984, 9.988], [1.447, 9.13, 11.452], [7.749, 8.847, 8.58], [0.741, 3.119, 17.865], [5.327, 1.014, 10.057], [1.768, 5.84, 13.538], [9.06, 3.06, 6.366], [9.16, 4.525, 7.01], [2.323, 1.757, 8.237], [10.439, 3.482, 11.258], [8.303, 7.01, 14.079], [0.559, 6.269, 12.597], [2.502, 4.258, 5.007], [5.231, 5.897, 5.229], [8.69, 7.746, 9.306], [7.87, 4.665, 11.717], [0.892, 1.212, 8.758], [1.892, 6.64, 8.799], [3.104, 7.686, 9.62], [4.939, 10.068, 16.548], [6.396, 6.218, 6.373], [5.401, 1.465, 11.604], [6.425, 4.864, 7.31], [9.197, 1.808, 7.399], [0.16, 5.071, 11.538], [5.918, 7.503, 7.229], [6.14, 3.351, 6.733], [2.119, 2.193, 6.684], [5.834, 2.175, 7.803], [2.922, 2.732, 9.354], [3.899, 4.96, 5.656], [7.815, 6.922, 10.348], [10.445, 3.09, 5.425], [4.702, 3.563, 5.984], [9.646, 7.992, 16.095], [3.974, 2.243, 11.841], [9.701, 6.612, 13.435], [1.384, 2.738, 11.546], [3.394, 7.024, 11.085], [2.874, 3.02, 10.945], [3.198, 4.573, 10.916], [9.011, 0.696, 9.81], [7.493, 2.953, 5.851], [4.535, 5.34, 13.017], [7.148, 6.919, 12.827], [9.761, 8.663, 10.028], [9.391, 2.764, 12.306], [9.209, 6.753, 8.217], [0.376, 6.528, 6.399], [5.028, 0.92, 8.467], [7.97, 9.69, 11.768], [9.854, 1.72, 8.882], [5.696, 10.062, 7.967], [9.309, 6.097, 6.769], [1.32, 4.409, 7.38], [4.178, 5.682, 11.497], [7.526, 10.354, 22.126], [10.539, 0.857, 19.171], [2.272, 2.619, 23.891], [5.776, 3.99, 22.416], [6.376, 10.028, 15.845], [8.002, 6.063, 15.339], [4.028, 6.574, 23.519], [3.499, 3.297, 17.909], [2.276, 3.989, 22.418], [7.358, 7.942, 19.552], [9.275, 9.24, 22.419], [2.794, 1.223, 19.672], [5.778, 5.428, 23.942], [7.311, 0.647, 19.94], [0.498, 9.283, 19.564], [7.524, 7.828, 21.934], [0.528, 6.575, 23.519], [0.523, 7.827, 21.934], [9.276, 7.87, 23.892], [5.898, 9.38, 20.305], [0.544, 2.723, 19.872], [5.777, 0.178, 23.942], [5.095, 6.633, 17.564], [10.516, 7.767, 18.46], [8.384, 6.149, 19.262], [9.433, 3.782, 20.243], [2.273, 7.868, 23.894], [7.401, 7.62, 17.439], [2.275, 9.239, 22.42], [7.527, 6.575, 23.518], [4.02, 7.827, 21.935], [7.936, 8.606, 14.398], [0.526, 1.326, 23.516], [0.526, 10.353, 22.128], [6.759, 4.351, 15.83], [3.936, 10.467, 15.324], [1.88, 1.63, 15.779], [5.662, 6.949, 19.431], [0.522, 2.577, 21.932], [0.628, 5.918, 16.77], [2.422, 9.107, 20.229], [1.1, 8.068, 16.502], [7.512, 4.197, 19.181], [9.276, 0.178, 23.942], [4.019, 2.577, 21.933], [8.164, 9.422, 16.5], [0.527, 5.104, 22.129], [2.276, 0.177, 23.943], [2.247, 3.856, 20.266], [5.773, 2.62, 23.888], [3.215, 6.106, 18.025], [4.051, 10.192, 19.434], [2.278, 5.427, 23.944], [4.026, 1.326, 23.517], [9.273, 2.62, 23.888], [4.026, 5.103, 22.129], [5.773, 7.87, 23.89], [9.276, 3.991, 22.416], [4.613, 8.833, 17.585], [7.526, 1.326, 23.515], [4.025, 10.353, 22.129], [9.069, 9.316, 20.348], [5.459, 2.836, 15.614], [5.775, 9.241, 22.418], [4.07, 2.813, 19.804], [7.521, 2.579, 21.932], [5.738, 3.947, 20.281], [9.098, 6.299, 17.305], [9.277, 5.428, 23.942], [5.374, 1.221, 19.968], [7.527, 5.106, 22.126], [1.445, 9.75, 17.692], [2.965, 7.435, 15.538], [3.123, 9.061, 14.174], [2.528, 9.791, 12.457], [3.493, 5.748, 14.583], [5.26, 5.813, 15.628], [8.402, 4.384, 17.233], [7.581, 9.896, 18.412], [5.644, 5.732, 10.81], [3.499, 6.502, 20.256], [3.728, 2.244, 16.178], [0.815, 0.883, 13.607], [2.029, 4.63, 17.359], [9.47, 0.416, 16.349], [0.612, 1.066, 17.166], [6.07, 4.853, 17.794], [7.684, 2.227, 18.936], [4.511, 0.791, 17.558], [1.277, 9.274, 14.921], [6.501, 9.16, 13.076], [2.808, 4.151, 15.559], [4.862, 8.218, 13.647]]}, "run_times": ["melt and quench of 2 cells with the learned potential PET-MAD, 64 runs (165 atoms): 2,116 to 9,102 s each on 4 vCPUs (AMD EPYC, Intel Xeon).", "r²SCAN relaxation, 128 runs (165 atoms): 138 to 1,027 s each on 16 vCPUs (AMD EPYC, Intel Xeon).", "HSE06 single point, 4 runs (165 atoms): 750 to 912 s each on 16 vCPUs (Intel Xeon)."]}